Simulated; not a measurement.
{"material": "amorphous SiO₂/largely crystalline HfO₂ with an oxide layer of 75% Sc and 25% Mg", "family": "dipole layers between amorphous silica and largely crystalline hafnia", "design": {"dopant": "Mg", "codopant": "Sc", "share": 75}, "added_cations_1e14_per_cm2": {"Mg": 1.81, "Sc": 5.44}, "method": "Learned potentials made this structure. NEP89 quenched the two films, and PET-MAD relaxed them, and then, with every mass set to 25 u, melted the middle of the stack at 5000 K, held it at 3200 K for 4.5 ps, cooled it to 1400 K in 9 ps and then to 100 K, and relaxed it. r²SCAN at 500 eV (PAW, Γ point, dipole correction) then relaxed it for up to 12 steps, towards 0.12 eV/Å. Atoms tagged 0 stayed where the potentials put them, and those tagged 2 moved as one body. The undoped stacks' and crystalline oxides' values were calculated beforehand in the DFT code, with the same PAW files. A threshold shift is the vacuum step of a blank, which is the same stack with a layer of HfO₂, less this stack's.", "check_against_measurements": "This method missed its check: for six elements, differences between mean shifts were 0.32 V off, where 0.25 was allowed and predicting no change gives 0.44. That supports a large change's direction, and not its size. The other quantities are unchecked. Measured with Sc alone, in other stacks: −0.05 V for a whole film of its oxide, with fixed charge taken out (Adachi et al., ECS Transactions 11(4), 157, 2007).", "limits": "There is no silicon channel, gate metal or fixed charge, and the layer was put at the interface by hand. The potentials have no explicit long-range electrostatics. PET-MAD's energies favour large dipoles more than r²SCAN's do, so it probably exaggerates differences between layers. The slab's free faces can set its gap. The melt's height is fixed by an assumed volume for each oxide, which the added thickness mostly repeats.", "note": "This is one small glass. Its step scatters from glass to glass by 0.6 to 1.2 V, depending on the layer, so only the mean of many is a prediction. A state's shares are as the DFT code divides it among the atoms, and another division would give other shares.", "zero_of_the_shifts": "The blank only adds HfO₂ to HfO₂, which should shift nothing, yet its vacuum step lies 0.26 ± 0.05 V from that of the stack with no layer, for an unknown cause. So the zero of these shifts is unsure by about that much, and those from the blank were mostly more negative than the measured ones. This layer's mean shift is negative from the blank and positive from the stack with no layer, so the calculation doesn't show which way it moves a threshold.", "threshold_shift_of_all_cells_V": {"mean": -0.183, "standard_error": 0.07, "cells": 128, "mean_from_the_stack_with_no_layer": 0.082}, "r2SCAN": {"vacuum_step_hafnia_less_silica_eV": -1.521, "slab_gap_eV": 3.934, "highest_filled_state_shares": {"O": 0.93, "Si": 0.0, "Hf": 0.05, "Mg": 0.0, "Sc": 0.02}, "lowest_empty_state_shares": {"O": 0.39, "Si": 0.0, "Hf": 0.58, "Mg": 0.0, "Sc": 0.02}, "threshold_shift_V": 0.232, "largest_force_left_eV_per_angstrom": 0.1, "dopants": {"Mg": {"effective_coordination_number": 4.85, "oxygen_bond_angstrom": 2.072, "share_of_its_oxygens_on_Si": 0.44, "share_of_its_oxygens_on_Hf": 0.67}, "Sc": {"effective_coordination_number": 4.78, "oxygen_bond_angstrom": 2.07, "share_of_its_oxygens_on_Si": 0.44, "share_of_its_oxygens_on_Hf": 0.72}}, "Si_O_Si_bridges": 40, "oxygens_on_one_Si": 16, "O_O_bonds": 0}, "structure_from_the_learned_potentials": {"cell_angstrom": [10.5, 10.5, 28.0], "elements": "O O O Si O Si Si Si Si O O O Si O O Si O O Si O Si O O Si O Si O Si O Si O O O O O Si O O Si O Si O O O O O O Si O O O O O O O Si O Si Si Si Si O Si O O O O O Si O O O O Hf O Hf Hf O O O O O O O O O Hf Hf O O O Hf O Hf O O O O Hf O Hf O O O Hf O Hf Hf O O O O Hf Hf Hf O Hf Hf O Hf O O O Hf Hf Hf O O O Hf O Hf O O O O O O O O Hf O O O Mg Sc Sc O O O O O Sc O O O Sc O Mg Sc Sc O O", "tags": "1010011110010111110000110000100011111101010100100001000111101011010101002212212212222111212111222221221121112122122111121111221212211121211112221111111111111111111", "positions_angstrom": [[0.842, 3.965, 10.37], [8.64, 5.703, 7.375], [1.88, 9.741, 9.019], [5.654, 4.928, 6.565], [6.681, 10.021, 8.675], [5.415, 0.467, 8.641], [8.455, 6.549, 10.334], [3.111, 6.761, 11.155], [1.685, 4.855, 9.171], [6.353, 4.644, 8.012], [8.553, 8.902, 7.257], [1.725, 2.128, 12.053], [1.719, 0.686, 8.356], [7.293, 0.771, 11.663], [3.431, 4.353, 12.516], [8.851, 0.326, 11.287], [3.251, 5.469, 16.593], [1.07, 0.615, 14.6], [2.967, 1.622, 5.787], [2.766, 3.223, 5.476], [8.082, 9.222, 8.754], [2.188, 3.916, 7.845], [8.971, 10.079, 9.822], [0.745, 2.308, 10.779], [8.873, 7.211, 5.228], [7.969, 4.474, 8.222], [9.904, 9.843, 5.216], [2.728, 4.519, 6.43], [4.914, 4.366, 14.7], [0.227, 0.651, 5.757], [0.451, 7.987, 6.598], [4.494, 1.259, 5.294], [5.475, 2.591, 12.464], [9.771, 1.693, 11.077], [8.412, 4.989, 9.696], [3.141, 8.76, 8.814], [1.45, 1.721, 9.496], [6.844, 3.07, 17.163], [8.563, 2.838, 5.834], [5.22, 1.237, 10.07], [8.208, 5.837, 5.804], [1.722, 6.631, 12.047], [2.876, 1.287, 7.381], [0.872, 6.562, 17.225], [8.455, 3.114, 7.448], [5.592, 3.574, 5.7], [4.152, 7.097, 12.385], [9.53, 8.482, 6.044], [0.432, 0.506, 7.373], [6.58, 5.996, 5.757], [1.726, 0.815, 5.095], [3.441, 8.052, 10.216], [4.114, 5.325, 6.691], [0.811, 6.047, 8.384], [7.326, 1.817, 5.419], [8.66, 8.529, 17.404], [7.504, 6.305, 11.64], [5.63, 5.829, 15.179], [7.736, 6.846, 13.138], [1.43, 6.865, 7.132], [5.696, 1.172, 11.639], [1.761, 5.754, 5.981], [4.397, 3.421, 13.362], [9.861, 7.145, 10.857], [8.563, 4.352, 5.149], [2.907, 5.542, 10.026], [5.712, 1.647, 7.533], [4.298, 9.804, 8.358], [5.797, 2.002, 5.962], [7.595, 9.765, 17.45], [2.737, 7.598, 7.762], [9.898, 2.016, 5.453], [8.209, 3.054, 21.092], [9.683, 10.052, 22.476], [0.115, 3.173, 13.922], [9.685, 3.053, 22.476], [1.846, 8.302, 21.373], [6.27, 5.725, 16.695], [0.479, 4.801, 22.844], [2.959, 6.552, 21.088], [1.304, 3.028, 16.723], [5.68, 6.554, 20.895], [8.538, 1.304, 22.905], [3.286, 4.803, 22.903], [8.207, 6.556, 21.092], [9.231, 4.927, 15.774], [8.223, 4.598, 17.338], [0.228, 8.14, 12.409], [0.478, 8.303, 22.847], [8.502, 1.094, 15.31], [5.678, 10.053, 20.895], [2.861, 6.332, 18.263], [4.46, 5.18, 18.96], [5.534, 3.253, 18.715], [0.432, 3.052, 20.888], [5.727, 1.302, 22.852], [2.961, 3.053, 21.088], [8.538, 8.305, 22.905], [4.432, 3.052, 22.478], [4.718, 10.483, 17.519], [7.096, 1.304, 21.38], [3.285, 1.304, 22.902], [1.705, 5.211, 14.53], [3.399, 9.487, 14.403], [7.097, 4.804, 21.378], [9.816, 8.724, 18.564], [3.085, 3.628, 16.008], [10.384, 2.016, 15.429], [0.43, 10.052, 20.889], [6.745, 1.406, 19.163], [0.43, 6.553, 20.89], [8.539, 4.805, 22.904], [5.977, 6.536, 18.666], [7.094, 8.304, 21.382], [1.848, 4.801, 21.373], [9.347, 9.822, 12.474], [2.509, 0.438, 13.202], [4.169, 9.108, 16.297], [1.694, 4.854, 19.219], [4.43, 10.052, 22.479], [1.608, 9.612, 12.14], [9.389, 2.703, 17.508], [5.934, 9.542, 15.146], [10.352, 6.705, 18.884], [1.847, 1.303, 21.372], [9.683, 6.553, 22.476], [1.7, 8.009, 19.263], [5.727, 4.802, 22.849], [4.439, 7.678, 17.895], [4.43, 6.551, 22.479], [5.682, 3.052, 20.894], [1.045, 9.999, 18.494], [1.042, 7.902, 14.346], [2.219, 9.345, 16.973], [3.285, 8.303, 22.901], [10.469, 0.298, 17.072], [0.478, 1.304, 22.844], [6.772, 8.243, 19.351], [3.463, 2.393, 14.278], [1.473, 1.381, 19.215], [0.561, 3.19, 18.662], [2.958, 10.053, 21.089], [8.207, 10.054, 21.092], [5.726, 8.303, 22.854], [2.791, 6.809, 13.948], [7.95, 1.348, 17.267], [0.091, 6.248, 15.247], [4.043, 2.87, 17.517], [7.809, 7.718, 9.384], [7.113, 8.361, 13.231], [4.71, 0.095, 12.388], [9.316, 6.904, 13.54], [7.836, 9.72, 14.679], [9.202, 8.571, 15.859], [6.967, 4.777, 19.199], [8.382, 6.913, 17.807], [5.078, 8.74, 13.355], [4.62, 7.124, 15.004], [0.76, 9.426, 15.599], [1.444, 4.218, 12.823], [5.99, 10.031, 18.85], [9.659, 4.794, 18.822], [6.876, 5.931, 14.16]]}, "structure_after_r2SCAN": {"cell_angstrom": [10.5, 10.5, 28.0], "elements": "O O O Si O Si Si Si Si O O O Si O O Si O O Si O Si O O Si O Si O Si O Si O O O O O Si O O Si O Si O O O O O O Si O O O O O O O Si O Si Si Si Si O Si O O O O O Si O O O O Hf O Hf Hf O O O O O O O O O Hf Hf O O O Hf O Hf O O O O Hf O Hf O O O Hf O Hf Hf O O O O Hf Hf Hf O Hf Hf O Hf O O O Hf Hf Hf O O O Hf O Hf O O O O O O O O Hf O O O Mg Sc Sc O O O O O Sc O O O Sc O Mg Sc Sc O O", "tags": "1010011110010111110000110000100011111101010100100001000111101011010101002212212212222111212111222221221121112122122111121111221212211121211112221111111111111111111", "positions_angstrom": [[0.824, 3.994, 10.333], [8.64, 5.703, 7.375], [1.931, 9.76, 9.036], [5.654, 4.928, 6.565], [6.681, 10.021, 8.675], [5.414, 0.458, 8.602], [8.46, 6.543, 10.255], [3.156, 6.75, 11.067], [1.687, 4.858, 9.14], [6.353, 4.644, 8.012], [8.553, 8.902, 7.257], [1.744, 2.151, 11.943], [1.719, 0.686, 8.356], [7.272, 0.773, 11.613], [3.432, 4.355, 12.296], [8.836, 0.355, 11.25], [3.256, 5.581, 16.356], [1.059, 0.703, 14.405], [2.967, 1.622, 5.787], [2.766, 3.223, 5.476], [8.082, 9.222, 8.754], [2.188, 3.916, 7.845], [8.981, 10.07, 9.815], [0.708, 2.332, 10.726], [8.873, 7.211, 5.228], [7.969, 4.474, 8.222], [9.904, 9.843, 5.216], [2.728, 4.519, 6.43], [4.871, 4.463, 14.493], [0.227, 0.651, 5.757], [0.451, 7.987, 6.598], [4.494, 1.259, 5.294], [5.514, 2.64, 12.347], [9.737, 1.723, 11.037], [8.455, 4.962, 9.678], [3.175, 8.767, 8.78], [1.397, 1.757, 9.437], [6.785, 3.142, 16.886], [8.563, 2.838, 5.834], [5.199, 1.262, 10.001], [8.208, 5.837, 5.804], [1.736, 6.682, 11.915], [2.876, 1.287, 7.381], [0.85, 6.638, 16.962], [8.455, 3.114, 7.448], [5.592, 3.574, 5.7], [4.182, 7.049, 12.304], [9.53, 8.482, 6.044], [0.432, 0.506, 7.373], [6.58, 5.996, 5.757], [1.726, 0.815, 5.095], [3.525, 8.061, 10.168], [4.114, 5.325, 6.691], [0.811, 6.047, 8.384], [7.326, 1.817, 5.419], [8.63, 8.611, 17.135], [7.497, 6.278, 11.536], [5.598, 5.899, 14.994], [7.734, 6.873, 13.003], [1.43, 6.865, 7.132], [5.689, 1.212, 11.552], [1.761, 5.754, 5.981], [4.394, 3.47, 13.188], [9.859, 7.176, 10.737], [8.563, 4.352, 5.149], [2.934, 5.547, 9.939], [5.712, 1.647, 7.533], [4.319, 9.792, 8.272], [5.797, 2.002, 5.962], [7.562, 9.844, 17.168], [2.737, 7.598, 7.762], [9.898, 2.016, 5.453], [8.165, 3.135, 20.812], [9.638, 10.134, 22.196], [0.094, 3.254, 13.671], [9.64, 3.134, 22.196], [1.801, 8.384, 21.093], [6.231, 5.769, 16.499], [0.434, 4.882, 22.564], [2.914, 6.634, 20.808], [1.243, 3.131, 16.466], [5.635, 6.636, 20.614], [8.493, 1.386, 22.625], [3.242, 4.884, 22.622], [8.163, 6.638, 20.812], [9.229, 4.931, 15.539], [8.182, 4.659, 17.082], [0.236, 8.185, 12.262], [0.434, 8.385, 22.567], [8.477, 1.183, 15.046], [5.634, 10.135, 20.615], [2.84, 6.418, 18.026], [4.421, 5.268, 18.717], [5.491, 3.327, 18.44], [0.388, 3.134, 20.608], [5.682, 1.384, 22.571], [2.916, 3.135, 20.808], [8.494, 8.387, 22.625], [4.388, 3.133, 22.198], [4.716, 10.604, 17.244], [7.051, 1.386, 21.1], [3.241, 1.385, 22.622], [1.721, 5.264, 14.352], [3.353, 9.466, 14.186], [7.053, 4.885, 21.098], [9.783, 8.8, 18.296], [3.021, 3.744, 15.757], [10.349, 2.107, 15.182], [0.385, 10.133, 20.609], [6.71, 1.484, 18.895], [0.386, 6.635, 20.61], [8.494, 4.887, 22.624], [5.945, 6.619, 18.422], [7.049, 8.386, 21.102], [1.803, 4.883, 21.093], [9.311, 9.871, 12.465], [2.503, 0.48, 13.026], [4.151, 9.193, 16.07], [1.651, 4.938, 18.944], [4.385, 10.134, 22.199], [1.557, 9.682, 11.966], [9.332, 2.754, 17.28], [5.916, 9.644, 14.892], [10.313, 6.78, 18.606], [1.802, 1.385, 21.092], [9.639, 6.635, 22.196], [1.665, 8.086, 18.998], [5.683, 4.884, 22.569], [4.418, 7.782, 17.67], [4.386, 6.633, 22.199], [5.637, 3.134, 20.614], [1.005, 10.09, 18.235], [1.024, 7.957, 14.173], [2.202, 9.434, 16.734], [3.241, 8.384, 22.62], [10.432, 0.38, 16.829], [0.433, 1.385, 22.564], [6.774, 8.324, 19.076], [3.459, 2.451, 14.1], [1.439, 1.468, 18.95], [0.51, 3.268, 18.391], [2.913, 10.135, 20.809], [8.162, 10.136, 20.812], [5.681, 8.384, 22.574], [2.783, 6.914, 13.841], [7.884, 1.431, 16.98], [0.067, 6.288, 15.041], [3.977, 2.985, 17.268], [7.776, 7.715, 9.344], [7.101, 8.379, 13.035], [4.679, 0.151, 12.275], [9.314, 6.931, 13.381], [7.833, 9.814, 14.412], [9.183, 8.664, 15.598], [6.929, 4.85, 18.936], [8.363, 6.989, 17.514], [5.079, 8.768, 13.17], [4.644, 7.226, 14.849], [0.716, 9.509, 15.378], [1.448, 4.299, 12.633], [5.966, 10.107, 18.576], [9.624, 4.876, 18.55], [6.884, 5.978, 14.035]]}, "run_times": ["melt and quench of 2 cells with the learned potential PET-MAD, 64 runs (163 atoms): 2,967 to 6,470 s each on 4 vCPUs (AMD EPYC, Intel Xeon).", "r²SCAN relaxation, 128 runs (163 atoms): 99 to 826 s each on 16 vCPUs (AMD EPYC, Intel Xeon).", "HSE06 single point, 4 runs (163 atoms): 669 to 952 s each on 16 vCPUs (Intel Xeon)."]}